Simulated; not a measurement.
{"formula": "MnTeSe", "space_group": "P3m1", "property": "band gap", "method": {"name": "HSE06, without phonons or spin–orbit coupling", "program": "dft", "known_error": "In our tests HSE06 left no gap in two magnets that are measured to have one of about 1 eV or more."}, "notes": ["The calculation keeps the crystal's symmetry, so it could miss a gap that needs orbitals or charges to order, or atoms to pair.", "The remaining notes are on the crystal's structure and ground state.", "Without a U, r²SCAN+rVV10 can turn an insulating sulfide or selenide with moments into a metal, as r²SCAN did GaV₄S₈ in our tests, though most such metals had no gap in HSE06 either.", "r²SCAN+rVV10 can give a metal moments that are too large, or that the real one lacks, and can choose the wrong order.", "r²SCAN's large moments on Mn made several metals' volumes over 5% too large in our tests."], "values": {"band_gap_eV": 0.0}, "structure": {"cell": {"a": 3.745, "c": 5.786}, "sites": [["Mn", "1a", 0, 0, 0], ["Te", "1b", "1/3", "2/3", 0.2789], ["Se", "1c", "2/3", "1/3", 0.7785]], "relaxed_in": "r²SCAN+rVV10", "starting_structure": "a calculated one from the Alexandria database"}, "ground_state": {"method": "r²SCAN+rVV10", "program": "dft", "energy_above_hull_meV_per_atom": 78, "band_gap_eV": 0.0, "band_gap_with_spin_orbit_eV": 0.0, "magnetic_order": "ferromagnetic"}, "notes_on_the_results": {"notes": ["Neither spin has a gap at the Fermi level in HSE06."]}, "run_times": {"this_property": ["HSE06 single point with band energies, 2 runs (3 atoms, 243 k-points, bands at 5 k-points, spin-polarised): 1.9 to 2.1 min each on 16 vCPUs (AMD EPYC).", "PBEsol+U single point, 2 runs (3 atoms, 36 k-points, spin-polarised): 6 s each on 4 vCPUs (AMD EPYC).", "PBEsol+U search for the lowest filling of the orbitals (3 atoms, 36 k-points, spin-polarised, light settings): 3 s on 4 vCPUs (AMD EPYC).", "Together these used 64 vCPU-minutes."]}}